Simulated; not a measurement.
{"material": "amorphous Ge₄₆Sb₁₆Se₃₈", "family": "selector and phase-change alloys", "design": {"base": "Ge", "second": "Se", "second_percent": 38, "third": "Sb", "third_percent": 16, "fourth": null, "fourth_percent": 0}, "nominal_atomic_percent": {"Ge": 46.0, "Sb": 16.0, "Se": 38.0}, "method": "One cell of this glass, which learned potentials quenched from the melt and DFT then relaxed. One cell's values scatter about the glass's. The melts were cooled under a load, which was chosen to bring six trial glasses near their measured densities. So fast a quench leaves more disorder than a real glass has, and the composition may really crystallise or unmix. VASP then calculated the cells in r²SCAN+rVV10 at one k-point, without spin. A cell counts as relaxed if no force is over 0.15 eV/Å. A learned potential proposes how the ions follow a strain or a field, and directions in which it slides are pinned. That can leave one cell's modulus a fifth too high. The moduli are Voigt's averages, an upper bound. Neighbours are counted within 0.4 Å of the sum of their covalent radii but not across four-membered rings, and their means are over the atoms. The mean bond length averages each kind of bond's median. The formation energy is from the elements' crystals and molecules, whose runs had their own cutoff and k-meshes, with no correction. The electrons' responses are plain r²SCAN's. The spectrum is of independent electrons on a finer mesh, with the empty bands raised by HSE06's shift. Tauc's line is fitted where α is 100,000 to 400,000 per cm. The index is at 1550 nm, from that spectrum alone. The index leaves out the defects' absorption, below the Tauc gap or under 0.25 eV in r²SCAN. A nearly gapless cell's index can be a fifth from the others'.", "check_against_measurements": {"summary": "Against measurements on chalcogenide films and glasses, this method's mean error, and its root-mean-square error in a change, were: density 3% low and 4% (32 cases, and 1 with no value); Young's modulus 14% low and 20% (32 cases); index 7% high and 11% (18 cases); dielectric constant κ 4% high and 24% (8 cases, and 2 with no value); Tauc gap 22% low and 29% (27 cases). Over amorphous materials of all sorts, they were 1% high and 2% for 50 bond lengths, and 1% high and 13% for 53 coordination numbers. Between like materials the Tauc gap did no better than predicting no change. There were too few cases to judge dielectric constant κ. No formation energy or thermal conductivity was compared.", "properties": {"density": {"bar": "met", "least_change_taken_as_resolved": "10%"}, "Young's modulus": {"bar": "missed, with an error in a change of 20%, against a bar of 13% and 44% for predicting no change", "least_change_taken_as_resolved": "22%"}, "refractive index": {"bar": "missed, with an error in a change of 11%, against a bar of 3.5% and 22% for predicting no change", "least_change_taken_as_resolved": "13%"}, "mean bond length": {"bar": "missed, with an error in a change of 2.7% among films, against a bar of 2% and 22% for predicting no change", "least_change_taken_as_resolved": "4%"}, "mean coordination number": {"bar": "missed, with an error in a change of 13% (15% among films), against a bar of 10% and 69% for predicting no change", "least_change_taken_as_resolved": "17%"}}, "failed": {"Tauc gap, between like materials": "an error in a change of 29%, against a bar of 9% and 24% for predicting no change"}}, "atoms_in_the_cell": {"Ge": 46, "Sb": 16, "Se": 38}, "density_g_per_cm3": 5.017, "youngs_modulus_gpa": 32.47, "mean_coordination": 3.16, "mean_bond_length_angstrom": 2.532, "formation_energy_ev_per_atom": -0.052, "static_dielectric_constant": 19.097, "refractive_index": 3.968, "tauc_gap_ev": 0.841, "bulk_modulus_gpa": 24.938, "shear_modulus_gpa": 12.654, "electronic_dielectric_constant": 13.842, "hse06_gap_between_levels_at_gamma_ev": 0.695, "failures": [], "structure_from_the_learned_potential": {"cubic_cell_side_angstrom": 14.071, "positions_angstrom": {"Ge": [[13.178, 7.813, 13.717], [3.894, 12.795, 3.575], [10.894, 0.189, 0.892], [11.125, 5.79, 6.458], [6.562, 11.292, 7.829], [13.787, 1.721, 12.766], [13.054, 3.02, 9.139], [2.827, 6.671, 12.788], [0.8, 5.717, 11.573], [9.764, 0.846, 11.377], [3.834, 10.602, 4.69], [7.051, 6.619, 2.151], [8.458, 4.008, 9.317], [9.196, 3.241, 11.623], [10.438, 9.489, 1.653], [10.64, 11.746, 3.107], [4.486, 4.53, 8.387], [2.429, 0.464, 1.111], [9.835, 3.601, 3.135], [2.001, 7.924, 2.37], [9.037, 13.171, 7.361], [6.996, 7.389, 12.563], [5.299, 8.26, 9.469], [8.533, 6.521, 9.105], [7.839, 3.376, 13.807], [2.738, 9.099, 13.573], [1.855, 9.192, 4.493], [10.502, 13.77, 9.312], [11.199, 1.553, 5.956], [13.171, 3.789, 11.5], [9.271, 6.025, 3.136], [1.045, 4.052, 8.071], [4.276, 10.943, 7.0], [1.809, 7.913, 6.612], [1.421, 5.442, 2.11], [11.774, 0.232, 12.683], [6.869, 4.538, 5.393], [1.107, 11.691, 8.495], [4.886, 6.741, 11.378], [3.384, 3.518, 12.408], [3.636, 11.516, 13.033], [12.803, 0.565, 8.823], [3.364, 9.016, 8.202], [1.476, 5.533, 6.042], [0.032, 13.086, 10.155], [8.002, 8.943, 1.672]], "Sb": [[6.698, 0.586, 0.614], [7.741, 13.362, 12.263], [5.816, 0.756, 10.679], [10.733, 3.483, 7.843], [4.198, 12.451, 10.412], [12.536, 11.847, 11.917], [13.06, 10.84, 7.059], [3.182, 13.185, 7.744], [12.392, 7.996, 5.022], [5.185, 12.198, 1.314], [1.758, 0.444, 11.515], [7.122, 10.933, 3.211], [5.023, 0.899, 4.754], [13.697, 10.577, 4.257], [6.454, 10.557, 10.354], [2.531, 2.271, 4.551]], "Se": [[13.602, 7.751, 11.419], [13.645, 5.625, 0.478], [4.624, 1.355, 13.075], [11.079, 8.866, 13.49], [10.7, 7.169, 8.404], [0.53, 2.143, 0.884], [9.58, 14.055, 5.24], [13.213, 0.328, 6.478], [11.887, 2.85, 4.11], [8.71, 10.853, 6.864], [3.462, 4.744, 5.047], [9.121, 12.696, 1.218], [1.962, 9.926, 9.89], [8.851, 6.19, 5.516], [13.918, 5.873, 4.279], [11.023, 4.82, 11.78], [13.71, 8.308, 7.584], [7.01, 9.531, 13.623], [1.483, 12.675, 13.406], [5.673, 9.132, 4.366], [6.68, 7.303, 7.768], [10.132, 2.673, 0.898], [0.613, 9.395, 0.819], [5.343, 4.428, 10.907], [4.078, 8.712, 1.449], [6.786, 3.241, 7.708], [10.671, 11.534, 10.123], [1.796, 5.915, 9.379], [11.245, 7.336, 2.604], [6.738, 13.717, 7.858], [12.395, 13.383, 2.463], [8.231, 5.916, 0.007], [7.814, 2.744, 3.966], [2.882, 2.553, 8.317], [1.634, 13.39, 3.215], [8.698, 7.933, 10.99], [3.785, 5.086, 0.253], [4.256, 2.234, 2.605]]}}, "structure_relaxed_by_dft": {"cubic_cell_side_angstrom": 14.0, "positions_angstrom": {"Ge": [[13.035, 7.794, 13.631], [4.021, 12.911, 3.631], [10.904, 0.153, 0.823], [10.865, 5.578, 6.534], [6.609, 11.207, 7.746], [13.648, 1.774, 12.61], [12.779, 3.054, 8.905], [2.675, 6.652, 12.755], [0.675, 5.672, 11.499], [9.718, 0.835, 11.147], [3.775, 10.648, 4.634], [6.998, 6.466, 2.118], [8.38, 4.14, 9.356], [9.028, 3.185, 11.578], [10.435, 9.323, 1.726], [10.976, 11.48, 3.277], [4.364, 4.576, 8.386], [2.342, 0.708, 1.097], [9.95, 3.424, 3.188], [1.938, 7.888, 2.327], [9.189, 12.975, 7.118], [6.938, 7.425, 12.558], [5.178, 8.211, 9.464], [8.393, 6.602, 9.153], [7.788, 3.253, 13.857], [2.611, 9.12, 13.444], [1.782, 9.226, 4.413], [10.558, 13.67, 9.083], [11.569, 1.412, 5.822], [12.986, 3.767, 11.288], [9.187, 5.792, 3.135], [0.914, 4.106, 7.981], [4.294, 10.859, 6.959], [1.697, 7.981, 6.574], [1.385, 5.376, 2.036], [11.697, 0.248, 12.514], [6.79, 4.226, 5.313], [1.138, 11.685, 8.482], [4.804, 6.747, 11.417], [3.302, 3.464, 12.364], [3.622, 11.545, 12.971], [12.858, 0.574, 8.665], [3.292, 8.976, 8.168], [1.388, 5.613, 6.005], [0.073, 13.095, 10.151], [7.992, 8.836, 1.797]], "Sb": [[7.056, 0.282, 0.609], [7.771, 13.209, 11.994], [5.801, 0.876, 10.675], [10.313, 3.192, 7.758], [4.176, 12.493, 10.33], [12.526, 11.774, 11.865], [12.994, 11.14, 6.996], [3.214, 13.132, 7.637], [12.118, 7.926, 5.263], [5.246, 12.086, 1.405], [1.772, 0.587, 11.464], [7.105, 10.835, 3.366], [4.976, 1.123, 4.944], [13.431, 10.422, 4.28], [6.339, 10.538, 10.305], [2.516, 2.49, 4.361]], "Se": [[13.476, 7.758, 11.339], [13.499, 5.6, 0.426], [4.696, 1.405, 13.035], [10.895, 8.711, 13.44], [10.52, 7.172, 8.35], [0.223, 2.102, 0.896], [9.971, 13.689, 5.007], [13.642, 13.968, 6.45], [12.114, 2.692, 3.822], [8.787, 10.617, 6.918], [3.45, 4.933, 5.065], [9.137, 12.598, 1.122], [1.917, 9.896, 9.874], [8.602, 6.041, 5.483], [13.721, 6.004, 4.312], [10.881, 4.776, 11.804], [13.557, 8.395, 7.585], [7.033, 9.545, 13.68], [1.525, 12.783, 13.427], [5.505, 9.02, 4.266], [6.603, 7.393, 7.735], [10.146, 2.671, 0.88], [0.486, 9.37, 0.849], [5.263, 4.427, 10.923], [3.991, 8.754, 1.4], [6.646, 3.284, 7.797], [10.751, 11.432, 10.003], [1.675, 5.955, 9.327], [11.144, 7.165, 2.682], [6.905, 13.606, 7.63], [12.511, 13.081, 2.18], [8.208, 5.896, 13.95], [8.097, 2.392, 4.218], [2.759, 2.59, 8.31], [1.751, 13.518, 3.247], [8.54, 8.125, 10.953], [3.612, 5.068, 0.351], [4.51, 2.392, 2.694]]}}, "run_times": ["melt and quench on a learned NEP in LAMMPS, and an anneal on PET-MAD-S 1.6, 6 runs (100 atoms): 921 to 1,628 s each on 4 vCPUs (AMD EPYC).", "r²SCAN+rVV10 relaxation in VASP, 6 runs (100 atoms): 739 to 1,120 s each on 16 vCPUs (AMD EPYC, Intel Xeon).", "r²SCAN response to a field in VASP, with no result, 2 runs: 130 to 5,190 s each on 16 vCPUs (AMD EPYC, Intel Xeon).", "r²SCAN+rVV10 elastic constants in VASP, 6 runs (100 atoms): 582 to 936 s each on 16 vCPUs (AMD EPYC, Intel Xeon).", "HSE06 levels in VASP, 4 runs (100 atoms): 95 to 155 s each on 16 vCPUs (AMD EPYC, Intel Xeon).", "r²SCAN optical spectrum in VASP, 4 runs (100 atoms): 285 to 610 s each on 16 vCPUs (AMD EPYC, Intel Xeon).", "r²SCAN response to a field in VASP, 2 runs (100 atoms): 1,699 to 2,162 s each on 16 vCPUs (AMD EPYC, Intel Xeon).", "r²SCAN+rVV10 force constants in VASP, 2 runs (100 atoms): 472 to 513 s each on 16 vCPUs (AMD EPYC)."]}